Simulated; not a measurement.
{"formula": "LaScSe2", "space_group": "R3m", "property": "relaxed structure and formation energy", "method": {"name": "r²SCAN", "program": "dft", "known_error": "On compounds other than oxides and halides in our tests, it missed measured formation enthalpies by 0.06 eV per atom and volumes by 1.6% on average. Its competing phases and elements may have used any of our builds. Put on one zero, their energies agreed within 0.13 meV per atom in nine of ten, but about one magnetic run in fifty ended in another state."}, "notes": ["A learned potential took the relaxation's first steps, and DFT finished it. No distortion of lower symmetry was looked for, except any that an order of spins or orbitals brings, so the crystal may be unstable against one.", "The hull is built from a list of measured and predicted phases of these elements, in the same method. Most of those were relaxed by a learned potential and then loosely by DFT, which in a few left the potential's cell as it was.", "In our tests the cohesive energies of 22 transition metals missed by 0.4 eV per atom on average, and a compound carries its elements' errors in proportion.", "The states at the Fermi level are averaged over about 0.1 eV.", "A label such as Se1 counts that element's sites, in the structure's order.", "Our list of phases has no other structure of this formula, so none was compared."], "values": {"formation_energy_eV_per_atom": -1.987, "energy_above_hull_meV_per_atom": 59, "cohesive_energy_eV_per_atom": 5.24, "band_gap_eV": 0.0, "states_at_fermi_level_per_eV_per_atom": 0.34, "unenhanced_sommerfeld_coefficient_mJ_per_K2_per_mol_of_atoms": 0.79, "density_g_per_cm3": 5.81, "volume_Å3_per_atom": 24.44, "magnetic_order": "none", "dimensions_of_bonding": 3, "is_polar": true, "nearest_neighbours_Å": {"Sc–Se": 2.7, "La–Se": 3.02}, "neighbours": {"La": "6 Se (3 at 3.02 and 3 at 3.12 Å), 1 Sc at 3.74 Å and 6 La at 3.99 Å [LaSe₆ trigonal prism]", "Sc": "6 Se (3 at 2.70 and 3 at 2.82 Å) and 1 La at 3.74 Å [ScSe₆ octahedron, angles 87 to 95°]", "Se1": "3 Sc at 2.70 Å and 3 La at 3.02 Å", "Se2": "3 Sc at 2.82 Å and 3 La at 3.12 Å"}, "shortest_distances_of_other_pairs_Å": {"Sc–Sc": 3.99}, "lowest_mixture_of_other_formulas": [{"formula": "LaSe", "space_group": "Fm-3m", "share_of_atoms": 0.5, "formation_energy_eV_per_atom": -2.256, "structure_is_from": "the Materials Project"}, {"formula": "ScSe", "space_group": "P6_3/mmc", "share_of_atoms": 0.5, "formation_energy_eV_per_atom": -1.836, "structure_is_by_analogy": true}], "energy_above_that_mixture_meV_per_atom": 59}, "structure": {"cell": {"a": 3.985, "c": 21.323}, "sites": [["La", "3a", 0, 0, 0], ["Sc", "3a", 0, 0, 0.1754], ["Se", "3a", 0, 0, 0.5747], ["Se", "3a", 0, 0, 0.7656]], "relaxed_in": "r²SCAN", "before_relaxation": {"source": "a calculated one from the Alexandria database", "space_group": "R3m", "cell": {"a": 3.982, "c": 21.357}, "sites": [["La", "3a", 0, 0, 0], ["Sc", "3a", 0, 0, 0.175], ["Se", "3a", 0, 0, 0.5754], ["Se", "3a", 0, 0, 0.7647]]}}, "notes_on_the_results": {"notes": ["Through its 6 Se, La shares a face with 1 Sc, edges with 6 La and 3 Sc, and corners with 9 Sc. Through its 6 Se, Sc shares a face with 1 La, edges with 3 La and 6 Sc, and corners with 9 La.", "The formation energy is relative to double hcp La, hcp Sc (ferromagnetic in r²SCAN, unlike the real metal; the moments lower that metal by about 40 meV per Sc atom) and trigonal Se.", "The ScSe in the mixture lies 33 meV per atom below a measured form, which is in space group Fm-3m (COD 1537916).", "No lower state came from starting with parallel or opposed spins."]}, "run_times": {"relaxation_and_ground_state": ["The learned potential PET-MAD, first guess at the structure, which DFT may not use (4 atoms): 12 s on 4 vCPUs (AMD EPYC).", "r²SCAN single point, 6 runs: from 9 s (4 atoms, 392 k-points, light settings) to 44 s (8 atoms, 196 k-points, spin-polarised, light settings) on 4 vCPUs (Intel Xeon), summing to 2.1 min.", "r²SCAN single point, 2 runs (8 atoms, 196 k-points, spin-polarised, light settings): 10 to 17 s each on 16 vCPUs.", "r²SCAN relaxation (4 atoms, 400 k-points, 5 steps): 15 s on 4 vCPUs (Intel Xeon).", "r²SCAN relaxation (4 atoms, 2,704 k-points, 5 steps): 11 s on 16 vCPUs (AMD EPYC).", "r²SCAN single point with band energies (4 atoms, 500 k-points, bands at 276 k-points): 20 s on 4 vCPUs (Intel Xeon).", "Together these used 22 vCPU-minutes."]}}